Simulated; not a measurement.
{"formula": "Sc4TiN4", "space_group": "I4/m", "property": "Bader charges", "method": {"name": "r²SCAN, with Bader's analysis of the density", "program": "our DFT code", "known_error": "In our tests on over 100 crystals, our DFT code's and VASP's mean charges of an element differed by 0.01 e in the median, and by about 0.3 e at most, in perchlorates, where our DFT code's match a calculation with all the electrons."}, "notes": ["A Bader charge is not an oxidation state: in a salt it's usually smaller, and in an alloy it also counts how the atoms share the space.", "Our own script averages the atoms' charges, and gives any maximum of the density on a bond between two like atoms of a non-metal or metalloid to those atoms.", "Electrons between the atoms, as in an electride, count as an atom's unless the density has a maximum there."], "structure": {"cell": {"a": 7.015, "c": 4.5}, "sites": [["Sc", "8h", 0.1901, 0.3911, 0], ["Ti", "2a", 0, 0, 0], ["N", "8h", 0.0957, 0.7103, 0]], "relaxed_in": "r²SCAN", "starting_structure": "a calculated one from the Alexandria database"}, "values": {"mean_charges_e": {"Sc": 1.71, "Ti": 0.91, "N": -1.93}, "mean_basin_volumes_Å3": {"Sc": 9.7, "Ti": 16.3, "N": 13.9}}, "ground_state": {"method": "r²SCAN", "program": "our DFT code", "energy_above_hull_meV_per_atom": 69, "magnetic_order": "none"}, "run_times": {"this_property": ["Our DFT code, r²SCAN single point with Bader charges (9 atoms, 864 k-points): 18 s on 4 vCPUs (AMD EPYC)."]}}